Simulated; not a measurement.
{"formula": "KInS2", "space_group": "R-3m", "property": "relaxed structure and formation energy", "method": {"name": "r²SCAN", "program": "dft", "known_error": "On compounds other than oxides and halides in our tests, it missed measured formation enthalpies by 0.06 eV per atom and volumes by 1.6% on average. Its competing phases and elements may have used any of our builds. Put on one zero, their energies agreed within 0.13 meV per atom in nine of ten, but about one magnetic run in fifty ended in another state."}, "notes": ["A learned potential took the relaxation's first steps, and DFT finished it. No distortion of lower symmetry was looked for, except any that an order of spins or orbitals brings, so the crystal may be unstable against one.", "The hull is built from a list of measured and predicted phases of these elements, in the same method. Most of those were relaxed by a learned potential and then loosely by DFT, which in a few left the potential's cell as it was.", "The formation energy is relative to bcc K, tetragonal In and orthorhombic S₈.", "The gap in r²SCAN is typically 20 to 30% too narrow, by our tests."], "structure": {"cell": {"a": 3.9, "c": 21.848}, "sites": [["K", "3a", 0, 0, 0], ["In", "3b", 0, 0, 0.5], ["S", "6c", 0, 0, 0.232]], "relaxed_in": "r²SCAN", "before_relaxation": {"source": "a calculated one from the Materials Cloud three-dimensional crystals database, as copied in the data set Massive Atomic Diversity", "space_group": "R-3m", "cell": {"a": 3.875, "c": 21.655}, "sites": [["K", "3a", 0, 0, 0], ["In", "3b", 0, 0, 0.5], ["S", "6c", 0, 0, 0.2324]]}}, "values": {"formation_energy_eV_per_atom": -1.132, "energy_above_hull_meV_per_atom": 34, "cohesive_energy_eV_per_atom": 3.42, "band_gap_eV": 2.51, "gap_is_direct": false, "least_direct_gap_eV": 2.68, "density_g_per_cm3": 3.77, "volume_Å3_per_atom": 23.98, "magnetic_order": "none", "dimensions_of_bonding": 3, "is_polar": false, "nearest_neighbours_Å": {"In–S": 2.67, "K–S": 3.16}, "neighbours": {"K": "6 S at 3.16 Å [KS₆ octahedron, angles 76 to 104°]", "In": "6 S at 2.67 Å [InS₆ octahedron, angles 86 to 94°]", "S": "3 In at 2.67 Å and 3 K at 3.16 Å"}, "shortest_distances_of_other_pairs_Å": {"K–K": 3.9, "In–In": 3.9}, "lowest_mixture_of_other_formulas": [{"formula": "K4In2S5", "space_group": "P-1", "share_of_atoms": 0.55, "formation_energy_eV_per_atom": -1.23, "structure_is_by_analogy": true}, {"formula": "KIn3S5", "space_group": "P2/m", "share_of_atoms": 0.45, "formation_energy_eV_per_atom": -0.944, "structure_is_by_analogy": true}], "energy_above_that_mixture_meV_per_atom": -30}, "measured": ["Measured on KInS2 (C2/c): volume 27.91 Å³/atom (diffraction)."], "notes_on_the_results": {"notes": ["Through its 6 S, In shares edges with 6 In. That count leaves out K.", "The crystal lies 34 meV per atom above another structure of this formula, a measured one (COD 8104474) in space group C2/c. That structure has a formation energy of −1.166 eV per atom and 28.4 Å³ per atom, and is listed with 32 atoms in its primitive cell. On its own mesh of k-points, that structure's gap is 2.7 eV in r²SCAN.", "The relaxed crystal is itself among the listed phases, one built by analogy with a form of NaInS₂.", "No moments survive from a start with parallel spins.", "The band gap is indirect, from a point near k = (0, 0.16, 0.67) to Γ. The least direct gap lies at Γ. Here k is in the reciprocal axes of the conventional cell."]}, "run_times": {"relaxation_and_ground_state": ["r²SCAN single point, 2 runs (4 atoms): 6 s (400 k-points) and 7 s (108 k-points, spin-polarised) on 4 vCPUs (AMD EPYC).", "r²SCAN relaxation (4 atoms, 108 k-points, 4 steps): 6 s on 4 vCPUs (AMD EPYC).", "r²SCAN single point with band energies, 2 runs (4 atoms, 108 k-points): 4 s (bands at 22 k-points) and 6 s (bands at 81 k-points) on 4 vCPUs (AMD EPYC).", "Together these used 1.9 vCPU-minutes."]}}